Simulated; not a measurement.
{"formula": "Ba2SrSnSe4", "space_group": "P2/m", "property": "infrared spectrum", "method": {"name": "r²SCAN+rVV10, from the harmonic vibrations at Γ and the Born charges, with the response to a field in r²SCAN", "program": "dft", "known_error": "In our tests of r²SCAN on 200 measured infrared and Raman lines of 41 crystals, half of the frequencies were within 1.6% and nine in ten within 7%, soft ones worst, but no intensity was compared with a measurement."}, "notes": ["By symmetry, the optical modes are 4Ag + 2Bg, seen in Raman spectra alone; and 5Au + 10Bu, seen in infrared spectra alone.", "Only a few kinds of bond are examined in naming a mode's motion, so it may also stretch others.", "The lines are at their harmonic, transverse frequencies, and a negative one is imaginary. Stability away from Γ wasn't calculated. Intensities are areas, averaged over directions and for a mole of the formula as it's written. A relative one has the largest as 100, and is null where symmetry forbids the line. Brackets give the direction of the field that is absorbed. Only the main shares of the kinetic energy are given.", "The values leave out spin–orbit coupling.", "The remaining notes are on the crystal's structure and ground state.", "The gap in r²SCAN+rVV10 is typically 20 to 30% too narrow, by our tests."], "caution": "Some of these results are doubtful; see the notes after them.", "structure": {"cell": {"a": 7.795, "b": 4.507, "c": 7.82, "beta": 109.43}, "sites": [["Ba", "1a", 0, 0, 0], ["Ba", "1f", 0, 0.5, 0.5], ["Sr", "1e", 0.5, 0.5, 0], ["Sn", "1g", 0.5, 0, 0.5], ["Se", "2m", 0.266, 0, 0.7531], ["Se", "2n", 0.2672, 0.5, 0.2577]], "relaxed_in": "r²SCAN+rVV10", "starting_structure": "a calculated one from the Alexandria database"}, "values": {"infrared_active_lines": 15, "strongest_line_cm-1": null, "as_calculated_for_the_unstable_structure": {"strongest_line_cm-1": 99, "its_intensity_km_per_mol": 310, "total_intensity_km_per_mol": 2070, "highest_polar_longitudinal_frequency_cm-1": 185, "lines": [{"frequency_cm-1": -22, "symmetry": "Au (∥ b)", "relative_intensity": 79, "raman_active": false, "kinetic_energy": "Sn 67%, Se 21%"}, {"frequency_cm-1": 44, "symmetry": "Bu (⊥ b)", "relative_intensity": 52, "raman_active": false, "kinetic_energy": "Sn 42%, Ba 30%, Se 27%"}, {"frequency_cm-1": 53, "symmetry": "Bu (⊥ b)", "relative_intensity": 20, "raman_active": false, "kinetic_energy": "Se 41%, Ba 26%, Sn 17%"}, {"frequency_cm-1": 54, "symmetry": "Au (∥ b)", "relative_intensity": 0, "raman_active": false, "kinetic_energy": "Ba 39%, Se 35%, Sn 17%"}, {"frequency_cm-1": 76, "symmetry": "Bu (⊥ b)", "relative_intensity": 26, "raman_active": false, "kinetic_energy": "Sn 46%, Ba 35%"}, {"frequency_cm-1": 89, "symmetry": "Bu (⊥ b)", "relative_intensity": 12, "raman_active": false, "kinetic_energy": "Ba 32%, Se 28%, Sn 24%"}, {"frequency_cm-1": 91, "symmetry": "Au (∥ b)", "relative_intensity": 7, "raman_active": false, "kinetic_energy": "Ba 49%, Sr 45%"}, {"frequency_cm-1": 99, "symmetry": "Bu (⊥ b)", "relative_intensity": 100, "raman_active": false, "kinetic_energy": "Se 47%, Ba 45%", "motion": "stretches Ba–Se"}, {"frequency_cm-1": 101, "symmetry": "Bu (⊥ b)", "relative_intensity": 76, "raman_active": false, "kinetic_energy": "Se 47%, Ba 45%", "motion": "stretches Ba–Se"}, {"frequency_cm-1": 101, "symmetry": "Au (∥ b)", "relative_intensity": 79, "raman_active": false, "kinetic_energy": "Ba 56%, Se 43%", "motion": "stretches Ba–Se"}, {"frequency_cm-1": 108, "symmetry": "Ag", "relative_intensity": null, "raman_active": true, "kinetic_energy": "Se 100%"}, {"frequency_cm-1": 109, "symmetry": "Bg", "relative_intensity": null, "raman_active": true, "kinetic_energy": "Se 100%"}, {"frequency_cm-1": 118, "symmetry": "Bg", "relative_intensity": null, "raman_active": true, "kinetic_energy": "Se 100%"}, {"frequency_cm-1": 120, "symmetry": "Ag", "relative_intensity": null, "raman_active": true, "kinetic_energy": "Se 100%"}, {"frequency_cm-1": 130, "symmetry": "Bu (⊥ b)", "relative_intensity": 45, "raman_active": false, "kinetic_energy": "Ba 46%, Se 44%", "motion": "stretches Ba–Se"}, {"frequency_cm-1": 137, "symmetry": "Ag", "relative_intensity": null, "raman_active": true, "kinetic_energy": "Se 100%"}, {"frequency_cm-1": 138, "symmetry": "Bu (⊥ b)", "relative_intensity": 12, "raman_active": false, "kinetic_energy": "Ba 51%, Se 20%, Sn 19%", "motion": "stretches Ba–Se"}, {"frequency_cm-1": 138, "symmetry": "Au (∥ b)", "relative_intensity": 75, "raman_active": false, "kinetic_energy": "Se 55%, Sr 34%", "motion": "stretches Sr–Se"}, {"frequency_cm-1": 142, "symmetry": "Bu (⊥ b)", "relative_intensity": 61, "raman_active": false, "kinetic_energy": "Sr 49%, Se 44%", "motion": "stretches Sr–Se"}, {"frequency_cm-1": 147, "symmetry": "Ag", "relative_intensity": null, "raman_active": true, "kinetic_energy": "Se 100%"}, {"frequency_cm-1": 151, "symmetry": "Bu (⊥ b)", "relative_intensity": 24, "raman_active": false, "kinetic_energy": "Sr 61%, Ba 16%", "motion": "stretches Sr–Se"}]}}, "ground_state": {"method": "r²SCAN+rVV10", "program": "dft", "energy_above_hull_meV_per_atom": 61, "magnetic_order": "none"}, "notes_on_the_results": {"notes": ["No line or strength counts as a value, since the structure is unstable.", "The Born charges, as means over directions and each element's atoms, are 2.63 for Ba, 2.25 for Sr, 3.79 for Sn and −2.82 for Se. A line's dipole needn't follow from the mean Born charges, since their principal values run from 1.89 to 3.19 for Ba, from 1.67 to 2.80 for Sr, from 3.00 to 4.56 for Sn and from −3.50 to −2.21 for Se.", "An imaginary frequency means that in r²SCAN+rVV10 the crystal would distort along that vibration. Moving the atoms along the vibration at 22i cm⁻¹ would lower the space group to P2."]}, "run_times": {"this_property": ["r²SCAN+rVV10 finite-difference Γ-point phonons with their ground state (8 atoms, 54 k-points): 62 s on 16 vCPUs (Intel Xeon).", "r²SCAN DFPT permittivity and Born charges with their ground state (8 atoms, 54 k-points, 128-point k-mesh for the density and further k-points of its own for the field's response): 41 s on 16 vCPUs (AMD EPYC).", "Together these used 27 vCPU-minutes."]}}